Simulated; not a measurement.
{"material": "Ga on 6H-SiC(000-1)", "family": "contacts to silicon carbide", "design": {"semiconductor": "6H-SiC", "face": "(000-1)", "contact": "Ga"}, "name": "Ga on 6H-SiC(000-1)", "semiconductor": "6H-SiC", "semiconductor_face": "(000-1)", "contact": "Ga", "contact_structure": "α-gallium", "contact_space_group": "Cmce", "spin": "none, so any magnetic order is left out", "terminating_element": null, "segregated_element": null, "method": "Periodic cells of alternating semiconductor and contact, each with two interfaces and its own orientation of the contact, which takes the strain. The learned potential PET-MAD chose each cell's endings and arrangement. Our DFT code then relaxed all but the semiconductor's middle in r²SCAN (PAW, 480 eV). A barrier joins r²SCAN's Fermi level to the bulk's HSE06 band edges through the electrostatic potential in that middle, with spin–orbit coupling in the valence edge. It is the named face's, and the interface energy is the mean of that face's and the opposite one's. The interface energy is against the bulk semiconductor and the strained contact, whose strain energy is the learned potential's, at the chemical potentials given, which are in the middle of any range that is left free, and against the pure element for any added atoms. That with no reservoir has each cell at the potentials that favour it least, of those that the two crystals allow. A relaxation has settled once its forces are under 0.12 eV/Å and the next step promises under 0.03 eV, or once they are under 0.35 eV/Å and two steps have gained under 0.03 eV.", "check_against_measurements": {"summary": "This method failed its comparison with measurements on such contacts. Against 8 published barriers of cleanly laid or reacted contacts on bare 6H-SiC, it was 0.39 eV off (root mean square), and 0.18 eV too high on average. Seven more, on oxygen-covered 3C-SiC, were 0.71 eV too low. Over all 15, the difference between two contacts was 0.51 eV off, which is worse than the 0.41 eV of predicting none, and had the right sign in only 12 of 23 pairs that differ by 0.2 eV or more. Most compounds, and interface energies, are unchecked. The calculated gaps are 0.11 to 0.14 eV under the measured ones in Hara's thesis (Kyoto University). So these values are this method's, and aren't known to be a real contact's.", "properties": {}}, "notes": ["on this polar face the barrier is rough, as the potential's slope in the semiconductor's middle is followed in a straight line to the face", "every interface is clean and at 0 K; the search lets the outer 3 to 4 Å of each crystal mix, which for a reactive metal can take up most or all of the contact, as that may be only 11 Å thick", "the search is short and can miss the lowest arrangement, and the barriers have no image lowering or band bending", "the k-mesh is shifted to leave out the zone's centre, so states at a band's very edge aren't sampled; a negative barrier means that the Fermi level lies in the band, and its size is rough", "VASP supplied the band edges' small steps from the k-mesh to the true extrema, and the spin–orbit shift", "the search could add or remove outer atoms, so the element that meets the contact needn't be the one that usually ends this face"], "caution": "Some of these results are doubtful; see the notes after them.", "electron_barrier_eV": 2.04, "hole_barrier_eV": 0.87, "hse06_band_gap_eV": 2.91, "interface_energy_J_per_m2": 1.42, "interface_energy_with_no_reservoir_J_per_m2": 1.42, "values_are": "means over the cells", "cells_without_a_result": 0, "barrier_standard_error_eV": 0.16, "barrier_standard_error_is": "from the 0.27 eV by which such a contact's cells usually scatter", "chemical_potentials_against_the_elements_eV": {"Si": -0.36, "C": -0.36, "Ga": 0.0}, "cells": [{"contact_face": "(130)", "contact_strains_percent": [3.8, 2.0], "area_angstrom2": 73.8, "formula": "C81Ga52Si81", "electron_barrier_eV": 2.15, "hole_barrier_eV": 0.76, "interface_energy_J_per_m2": 1.4, "rough_electron_barrier_at_the_opposite_face_eV": 1.24, "k_mesh": [4, 4, 1], "largest_force_eV_per_angstrom": 0.092, "relaxation_settled": true, "thickest_mixed_layer_angstrom": 0.0, "contact_atoms": 52, "contact_atoms_over_3.6_angstrom_from_the_semiconductors": 34, "structure_from_the_learned_potential": {"lattice_angstrom": [[9.23, 0.0, 0.0], [4.615, 7.993, 0.0], [-1.601, 1.665, 36.589]], "species": ["Ga", "Ga", "Ga", "Ga", "Ga", "Ga", "Ga", "Ga", "Ga", "Ga", "Ga", "Ga", "Ga", "Ga", "Si", "Si", "Si", "Si", "Si", "Si", "Si", "Si", "Si", "C", "C", "C", "C", "C", "C", "C", "C", "C", "Si", "Si", "Si", "Si", "Si", "Si", "Si", "Si", "Si", "C", "C", "C", "C", "C", "C", "C", "C", "C", "Si", "Si", "Si", "Si", "Si", "Si", "Si", "Si", "Si", "C", "C", "C", "C", "C", "C", "C", "C", "C", "Si", "Si", "Si", "Si", "Si", "Si", "Si", "Si", "Si", "C", "C", "C", "C", "C", "C", "C", "C", "C", "Si", "Si", "Si", "Si", "Si", "Si", "Si", "Si", "Si", "C", "C", "C", "C", "C", "C", "C", "C", "C", "Si", "Si", "Si", "Si", "Si", "Si", "Si", "Si", "Si", "C", "C", "C", "C", "C", "C", "C", "C", "C", "Si", "Si", "Si", "Si", "Si", "Si", "Si", "Si", "Si", "C", "C", "C", "C", "C", "C", "C", "C", "C", "Si", "Si", "Si", "Si", "Si", "Si", "Si", "Si", "Si", "C", "C", "C", "C", "C", "C", "C", "C", "C", "Si", "Si", "Si", "Si", "Si", "Si", "Si", "Si", "Si", "C", "C", "C", "C", "C", "C", "C", "C", "C", "Ga", "Ga", "Ga", "Ga", "Ga", "Ga", "Ga", "Ga", "Ga", "Ga", "Ga", "Ga", "Ga", "Ga", "Ga", "Ga", "Ga", "Ga", "Ga", "Ga", "Ga", "Ga", "Ga", "Ga", "Ga", "Ga", "Ga", "Ga", "Ga", "Ga", "Ga", "Ga", "Ga", "Ga", "Ga", "Ga", "Ga", "Ga"], "cartesian_positions_angstrom": [[4.707, 4.474, -15.429], [7.054, 0.717, -14.717], [7.661, 8.203, -14.61], [1.738, 2.624, -14.496], [10.764, 6.3, -14.524], [8.899, 1.984, -12.885], [12.672, 6.804, -12.865], [10.339, 4.42, -12.785], [4.815, 4.385, -12.886], [7.558, 4.381, -12.864], [3.604, 1.968, -12.82], [8.924, 6.855, -12.822], [6.207, 2.046, -12.747], [6.147, 6.765, -12.877], [3.097, 1.792, -10.418], [9.215, 1.775, -10.415], [10.752, 4.437, -10.377], [12.324, 7.104, -10.407], [9.218, 7.107, -10.385], [4.614, 4.449, -10.385], [6.159, 1.773, -10.354], [7.678, 4.444, -10.366], [6.167, 7.1, -10.399], [1.545, 0.898, -9.813], [3.071, 3.564, -9.77], [10.771, 6.224, -9.783], [9.215, 3.546, -9.756], [7.698, 0.878, -9.758], [4.615, 0.885, -9.755], [6.145, 3.557, -9.738], [4.628, 6.22, -9.76], [7.689, 6.216, -9.742], [1.541, 0.893, -7.894], [3.077, 3.557, -7.874], [10.771, 6.22, -7.878], [9.225, 3.551, -7.864], [7.696, 0.886, -7.869], [4.614, 0.889, -7.867], [4.621, 6.219, -7.868], [6.15, 3.556, -7.854], [7.69, 6.218, -7.858], [1.539, 2.665, -7.259], [12.308, 5.333, -7.256], [0.008, 0.004, -7.257], [10.77, 7.994, -7.252], [4.611, 2.666, -7.248], [7.689, 2.662, -7.246], [9.234, 5.33, -7.252], [3.073, 0.004, -7.254], [6.154, 5.331, -7.239], [0.005, 0.002, -5.354], [1.54, 2.664, -5.355], [3.078, 5.331, -5.353], [3.076, 0.003, -5.352], [4.614, 2.665, -5.349], [6.154, 5.331, -5.345], [6.155, -0.0, -5.351], [7.692, 2.664, -5.348], [9.233, 5.33, -5.351], [7.694, 0.887, -4.722], [9.232, 3.552, -4.723], [10.77, 6.217, -4.721], [1.539, 0.89, -4.72], [3.076, 3.554, -4.723], [4.615, 6.219, -4.721], [4.616, 0.888, -4.722], [6.153, 3.553, -4.72], [7.694, 6.219, -4.722], [7.692, 0.888, -2.831], [9.23, 3.553, -2.831], [10.768, 6.217, -2.831], [1.538, 0.888, -2.831], [3.077, 3.553, -2.831], [4.615, 6.217, -2.831], [4.615, 0.888, -2.831], [6.153, 3.553, -2.831], [7.692, 6.217, -2.831], [6.153, 1.776, -2.204], [7.692, 4.441, -2.204], [9.23, 7.105, -2.204], [9.23, 1.776, -2.204], [10.768, 4.441, -2.204], [12.307, 7.105, -2.204], [3.077, 1.776, -2.204], [4.615, 4.441, -2.204], [6.153, 7.105, -2.204], [6.153, 1.776, -0.317], [7.692, 4.441, -0.317], [9.23, 7.105, -0.317], [9.23, 1.776, -0.317], [10.768, 4.441, -0.317], [12.307, 7.105, -0.317], [3.077, 1.776, -0.317], [4.615, 4.441, -0.317], [6.153, 7.105, -0.317], [0.0, 0.0, 0.307], [1.538, 2.664, 0.307], [3.077, 5.329, 0.307], [3.077, 0.0, 0.307], [4.615, 2.664, 0.307], [6.153, 5.329, 0.307], [6.153, 0.0, 0.307], [7.692, 2.664, 0.307], [9.23, 5.329, 0.307], [0.0, 0.0, 2.2], [1.538, 2.664, 2.2], [3.077, 5.329, 2.2], [3.077, 0.0, 2.2], [4.615, 2.664, 2.2], [6.153, 5.329, 2.2], [6.153, 0.0, 2.2], [7.692, 2.664, 2.2], [9.23, 5.329, 2.2], [6.153, 1.776, 2.831], [7.692, 4.441, 2.831], [9.23, 7.105, 2.831], [9.23, 1.776, 2.831], [10.768, 4.441, 2.831], [12.307, 7.105, 2.831], [3.077, 1.776, 2.831], [4.615, 4.441, 2.831], [6.153, 7.105, 2.831], [6.154, 1.773, 4.724], [7.693, 4.439, 4.721], [9.23, 7.102, 4.722], [9.23, 1.773, 4.724], [10.767, 4.439, 4.722], [12.307, 7.103, 4.727], [3.075, 1.774, 4.724], [4.616, 4.44, 4.725], [6.153, 7.102, 4.725], [7.694, 0.886, 5.353], [9.229, 3.551, 5.345], [10.767, 6.213, 5.349], [1.536, 0.884, 5.351], [3.075, 3.553, 5.344], [4.615, 6.216, 5.355], [4.614, 0.883, 5.341], [6.157, 3.551, 5.345], [7.693, 6.213, 5.346], [4.613, 0.882, 7.233], [9.229, 3.55, 7.239], [7.692, 6.212, 7.242], [3.075, 3.555, 7.24], [6.158, 3.551, 7.241], [1.532, 0.879, 7.249], [10.767, 6.212, 7.248], [7.696, 0.883, 7.254], [4.614, 6.217, 7.256], [4.615, 2.659, 7.833], [3.076, -0.006, 7.855], [6.15, -0.003, 7.853], [10.765, 2.66, 7.849], [9.226, 5.321, 7.872], [6.156, 5.329, 7.862], [7.698, 2.663, 7.862], [12.305, 5.331, 7.873], [4.614, 7.986, 7.896], [4.614, 2.664, 9.728], [3.074, -0.006, 9.762], [6.149, -0.004, 9.757], [1.543, 2.656, 9.747], [9.226, 5.326, 9.788], [6.164, 5.324, 9.772], [7.694, 2.662, 9.773], [12.3, 5.328, 9.796], [4.612, 7.984, 9.833], [4.615, 0.888, 10.343], [3.075, 3.547, 10.316], [6.151, 3.548, 10.319], [7.685, 6.221, 10.384], [10.759, 6.218, 10.37], [1.54, 0.883, 10.364], [9.24, 3.542, 10.388], [7.677, 0.888, 10.361], [4.628, 6.192, 10.399], [10.463, 6.411, 12.372], [4.569, 1.076, 12.397], [7.88, 6.425, 12.42], [3.204, 3.389, 12.346], [1.86, 1.122, 12.353], [5.965, 3.356, 12.33], [9.547, 3.421, 12.386], [7.346, 1.076, 12.338], [4.788, 5.886, 12.39], [12.415, 6.988, 13.878], [9.095, 1.427, 14.21], [6.577, 4.992, 14.194], [11.548, 4.538, 14.473], [6.593, 7.881, 14.704], [8.906, 4.16, 14.747], [4.575, 0.368, 14.874], [7.138, 0.215, 15.94], [4.821, 4.343, 15.888], [9.893, 6.182, 16.078], [2.969, 2.331, 15.894], [5.934, 6.543, 16.841], [8.286, 2.524, 16.667], [12.372, 5.896, 17.127], [5.53, 2.045, 16.944], [8.362, 6.209, 18.086], [1.388, 2.291, 17.942], [6.556, 4.188, 18.224], [8.86, 0.241, 18.055], [11.576, 4.522, 19.093], [4.765, 0.598, 18.916], [8.879, 3.809, 19.479], [2.009, -0.108, 19.283], [4.827, 4.18, 20.122], [7.19, 0.348, 19.908], [3.104, 2.129, 20.144], [9.832, 6.253, 20.315], [8.051, 1.974, 21.709], [5.673, 6.488, 21.223]]}, "structure_relaxed_in_r2scan": {"lattice_angstrom": [[9.23, 0.0, 0.0], [4.615, 7.993, 0.0], [-1.631, 1.368, 36.515]], "species": ["Ga", "Ga", "Ga", "Ga", "Ga", "Ga", "Ga", "Ga", "Ga", "Ga", "Ga", "Ga", "Ga", "Ga", "Si", "Si", "Si", "Si", "Si", "Si", "Si", "Si", "Si", "C", "C", "C", "C", "C", "C", "C", "C", "C", "Si", "Si", "Si", "Si", "Si", "Si", "Si", "Si", "Si", "C", "C", "C", "C", "C", "C", "C", "C", "C", "Si", "Si", "Si", "Si", "Si", "Si", "Si", "Si", "Si", "C", "C", "C", "C", "C", "C", "C", "C", "C", "Si", "Si", "Si", "Si", "Si", "Si", "Si", "Si", "Si", "C", "C", "C", "C", "C", "C", "C", "C", "C", "Si", "Si", "Si", "Si", "Si", "Si", "Si", "Si", "Si", "C", "C", "C", "C", "C", "C", "C", "C", "C", "Si", "Si", "Si", "Si", "Si", "Si", "Si", "Si", "Si", "C", "C", "C", "C", "C", "C", "C", "C", "C", "Si", "Si", "Si", "Si", "Si", "Si", "Si", "Si", "Si", "C", "C", "C", "C", "C", "C", "C", "C", "C", "Si", "Si", "Si", "Si", "Si", "Si", "Si", "Si", "Si", "C", "C", "C", "C", "C", "C", "C", "C", "C", "Si", "Si", "Si", "Si", "Si", "Si", "Si", "Si", "Si", "C", "C", "C", "C", "C", "C", "C", "C", "C", "Ga", "Ga", "Ga", "Ga", "Ga", "Ga", "Ga", "Ga", "Ga", "Ga", "Ga", "Ga", "Ga", "Ga", "Ga", "Ga", "Ga", "Ga", "Ga", "Ga", "Ga", "Ga", "Ga", "Ga", "Ga", "Ga", "Ga", "Ga", "Ga", "Ga", "Ga", "Ga", "Ga", "Ga", "Ga", "Ga", "Ga", "Ga"], "cartesian_positions_angstrom": [[5.027, 4.724, -15.354], [6.749, 0.57, -14.826], [7.439, 8.382, -14.656], [1.295, 2.564, -14.611], [10.575, 6.056, -14.455], [8.734, 2.015, -12.842], [12.516, 6.828, -12.827], [11.168, 4.293, -12.79], [4.668, 4.317, -12.847], [7.4, 4.287, -12.83], [3.34, 2.015, -12.784], [9.152, 7.472, -12.862], [6.021, 1.995, -12.811], [6.092, 6.688, -12.849], [3.092, 1.792, -10.384], [9.215, 1.774, -10.424], [10.791, 4.422, -10.389], [12.32, 7.104, -10.398], [9.238, 7.132, -10.396], [4.628, 4.438, -10.368], [6.16, 1.774, -10.376], [7.704, 4.447, -10.396], [6.168, 7.094, -10.404], [1.539, 0.889, -9.808], [3.093, 3.556, -9.728], [10.771, 6.217, -9.791], [9.24, 3.547, -9.776], [7.698, 0.88, -9.761], [4.622, 0.895, -9.737], [6.168, 3.555, -9.744], [4.628, 6.217, -9.76], [7.711, 6.224, -9.773], [1.539, 0.885, -7.888], [3.084, 3.55, -7.854], [10.773, 6.214, -7.881], [9.234, 3.548, -7.878], [7.695, 0.883, -7.869], [4.619, 0.89, -7.856], [4.624, 6.213, -7.87], [6.159, 3.55, -7.858], [7.696, 6.216, -7.874], [1.539, 2.658, -7.255], [12.312, 5.33, -7.248], [0.007, -0.004, -7.254], [10.771, 7.986, -7.246], [4.621, 2.665, -7.234], [7.698, 2.66, -7.248], [9.234, 5.327, -7.257], [3.076, -0.002, -7.252], [6.161, 5.327, -7.246], [0.002, -0.001, -5.353], [1.536, 2.66, -5.355], [3.077, 5.33, -5.35], [3.075, 0.0, -5.352], [4.618, 2.664, -5.344], [6.156, 5.33, -5.35], [6.157, -0.004, -5.348], [7.695, 2.662, -5.352], [9.232, 5.328, -5.355], [7.694, 0.887, -4.723], [9.23, 3.553, -4.723], [10.769, 6.214, -4.722], [1.538, 0.887, -4.723], [3.074, 3.551, -4.724], [4.617, 6.216, -4.724], [4.618, 0.885, -4.722], [6.158, 3.554, -4.722], [7.695, 6.216, -4.725], [7.692, 0.888, -2.831], [9.23, 3.553, -2.831], [10.768, 6.217, -2.831], [1.538, 0.888, -2.831], [3.077, 3.553, -2.831], [4.615, 6.217, -2.831], [4.615, 0.888, -2.831], [6.153, 3.553, -2.831], [7.692, 6.217, -2.831], [6.153, 1.776, -2.204], [7.692, 4.441, -2.204], [9.23, 7.105, -2.204], [9.23, 1.776, -2.204], [10.768, 4.441, -2.204], [12.307, 7.105, -2.204], [3.077, 1.776, -2.204], [4.615, 4.441, -2.204], [6.153, 7.105, -2.204], [6.153, 1.776, -0.317], [7.692, 4.441, -0.317], [9.23, 7.105, -0.317], [9.23, 1.776, -0.317], [10.768, 4.441, -0.317], [12.307, 7.105, -0.317], [3.077, 1.776, -0.317], [4.615, 4.441, -0.317], [6.153, 7.105, -0.317], [0.0, 0.0, 0.307], [1.538, 2.664, 0.307], [3.077, 5.329, 0.307], [3.077, 0.0, 0.307], [4.615, 2.664, 0.307], [6.153, 5.329, 0.307], [6.153, 0.0, 0.307], [7.692, 2.664, 0.307], [9.23, 5.329, 0.307], [0.0, 0.0, 2.2], [1.538, 2.664, 2.2], [3.077, 5.329, 2.2], [3.077, 0.0, 2.2], [4.615, 2.664, 2.2], [6.153, 5.329, 2.2], [6.153, 0.0, 2.2], [7.692, 2.664, 2.2], [9.23, 5.329, 2.2], [6.153, 1.776, 2.831], [7.692, 4.441, 2.831], [9.23, 7.105, 2.831], [9.23, 1.776, 2.831], [10.768, 4.441, 2.831], [12.307, 7.105, 2.831], [3.077, 1.776, 2.831], [4.615, 4.441, 2.831], [6.153, 7.105, 2.831], [6.157, 1.774, 4.722], [7.695, 4.438, 4.72], [9.233, 7.1, 4.72], [9.231, 1.773, 4.722], [10.769, 4.44, 4.72], [12.309, 7.102, 4.725], [3.077, 1.775, 4.722], [4.617, 4.438, 4.724], [6.154, 7.102, 4.724], [7.696, 0.884, 5.349], [9.233, 3.551, 5.341], [10.77, 6.212, 5.348], [1.538, 0.884, 5.347], [3.076, 3.553, 5.343], [4.617, 6.214, 5.352], [4.617, 0.883, 5.335], [6.159, 3.551, 5.342], [7.695, 6.213, 5.346], [4.617, 0.882, 7.221], [9.231, 3.55, 7.232], [7.696, 6.21, 7.239], [3.077, 3.554, 7.236], [6.163, 3.551, 7.234], [1.534, 0.879, 7.24], [10.771, 6.211, 7.243], [7.702, 0.881, 7.246], [4.617, 6.215, 7.251], [4.618, 2.657, 7.824], [3.08, -0.005, 7.844], [6.153, -0.004, 7.844], [10.766, 2.659, 7.843], [9.232, 5.32, 7.872], [6.159, 5.327, 7.86], [7.702, 2.661, 7.856], [12.308, 5.33, 7.875], [4.619, 7.984, 7.888], [4.618, 2.662, 9.709], [3.078, -0.008, 9.74], [6.155, -0.007, 9.739], [1.549, 2.655, 9.735], [9.234, 5.326, 9.785], [6.167, 5.314, 9.766], [7.695, 2.658, 9.76], [12.304, 5.319, 9.793], [4.615, 7.981, 9.816], [4.618, 0.886, 10.326], [3.081, 3.539, 10.319], [6.152, 3.539, 10.32], [7.69, 6.222, 10.372], [10.767, 6.219, 10.382], [1.547, 0.88, 10.354], [9.247, 3.542, 10.386], [7.683, 0.884, 10.354], [4.632, 6.188, 10.396], [10.492, 6.456, 12.375], [4.609, 1.017, 12.362], [7.863, 6.467, 12.383], [3.232, 3.344, 12.326], [1.844, 1.076, 12.332], [5.963, 3.323, 12.304], [9.529, 3.356, 12.366], [7.338, 1.045, 12.311], [4.773, 5.922, 12.364], [12.476, 7.056, 13.916], [9.094, 1.428, 14.228], [6.504, 5.032, 14.12], [11.374, 4.589, 14.287], [6.538, 7.805, 14.713], [8.768, 4.091, 14.699], [4.47, 0.51, 14.912], [6.975, 0.282, 15.935], [4.853, 4.352, 15.895], [9.564, 6.201, 15.929], [2.8, 2.471, 15.843], [5.901, 6.537, 16.902], [8.121, 2.537, 16.653], [12.19, 5.887, 16.735], [5.341, 2.106, 16.982], [8.282, 6.384, 18.076], [1.186, 2.363, 17.867], [6.506, 4.236, 18.239], [8.77, 0.218, 17.94], [11.564, 4.599, 18.843], [4.742, 0.753, 19.05], [8.884, 4.078, 19.373], [1.841, -0.066, 19.28], [4.734, 4.15, 20.088], [7.258, 0.292, 19.876], [2.797, 2.287, 19.994], [10.031, 6.387, 20.082], [7.783, 1.516, 21.939], [6.367, 7.085, 21.711]]}}, {"contact_face": "(001)", "contact_strains_percent": [5.2, 3.3], "area_angstrom2": 73.8, "formula": "C81Ga50Si81", "electron_barrier_eV": 2.11, "hole_barrier_eV": 0.79, "interface_energy_J_per_m2": 1.36, "rough_electron_barrier_at_the_opposite_face_eV": 1.1, "k_mesh": [4, 4, 1], "largest_force_eV_per_angstrom": 0.088, "relaxation_settled": true, "thickest_mixed_layer_angstrom": 0.0, "contact_atoms": 50, "contact_atoms_over_3.6_angstrom_from_the_semiconductors": 32, "structure_from_the_learned_potential": {"lattice_angstrom": [[9.23, 0.0, 0.0], [4.615, 7.993, 0.0], [4.71, 0.434, 35.83]], "species": ["Ga", "Ga", "Ga", "Ga", "Ga", "Ga", "Ga", "Ga", "Ga", "Ga", "Ga", "Si", "Si", "Si", "Si", "Si", "Si", "Si", "Si", "Si", "C", "C", "C", "C", "C", "C", "C", "C", "C", "Si", "Si", "Si", "Si", "Si", "Si", "Si", "Si", "Si", "C", "C", "C", "C", "C", "C", "C", "C", "C", "Si", "Si", "Si", "Si", "Si", "Si", "Si", "Si", "Si", "C", "C", "C", "C", "C", "C", "C", "C", "C", "Si", "Si", "Si", "Si", "Si", "Si", "Si", "Si", "Si", "C", "C", "C", "C", "C", "C", "C", "C", "C", "Si", "Si", "Si", "Si", "Si", "Si", "Si", "Si", "Si", "C", "C", "C", "C", "C", "C", "C", "C", "C", "Si", "Si", "Si", "Si", "Si", "Si", "Si", "Si", "Si", "C", "C", "C", "C", "C", "C", "C", "C", "C", "Si", "Si", "Si", "Si", "Si", "Si", "Si", "Si", "Si", "C", "C", "C", "C", "C", "C", "C", "C", "C", "Si", "Si", "Si", "Si", "Si", "Si", "Si", "Si", "Si", "C", "C", "C", "C", "C", "C", "C", "C", "C", "Si", "Si", "Si", "Si", "Si", "Si", "Si", "Si", "Si", "C", "C", "C", "C", "C", "C", "C", "C", "C", "Ga", "Ga", "Ga", "Ga", "Ga", "Ga", "Ga", "Ga", "Ga", "Ga", "Ga", "Ga", "Ga", "Ga", "Ga", "Ga", "Ga", "Ga", "Ga", "Ga", "Ga", "Ga", "Ga", "Ga", "Ga", "Ga", "Ga", "Ga", "Ga", "Ga", "Ga", "Ga", "Ga", "Ga", "Ga", "Ga", "Ga", "Ga", "Ga"], "cartesian_positions_angstrom": [[6.23, 3.175, -14.404], [1.603, 3.047, -14.371], [9.37, 1.384, -12.868], [6.113, 7.1, -12.904], [12.64, 7.086, -12.754], [7.502, 4.828, -12.828], [10.827, 4.992, -12.828], [6.318, 1.281, -12.81], [2.913, 1.376, -12.856], [4.767, 4.809, -12.85], [8.848, 7.093, -12.776], [9.232, 1.771, -10.414], [7.685, 4.449, -10.409], [10.765, 4.483, -10.41], [4.62, 4.441, -10.418], [6.163, 1.739, -10.388], [3.077, 1.769, -10.415], [6.151, 7.099, -10.366], [12.314, 7.111, -10.352], [9.215, 7.114, -10.367], [9.233, 3.561, -9.809], [6.152, 3.532, -9.799], [3.071, 3.558, -9.812], [1.537, 0.888, -9.765], [7.708, 0.89, -9.735], [4.621, 6.207, -9.743], [7.682, 6.214, -9.74], [10.765, 6.238, -9.744], [4.609, 0.898, -9.753], [9.232, 3.556, -7.894], [6.156, 3.549, -7.89], [3.073, 3.555, -7.896], [1.54, 0.886, -7.871], [7.7, 0.89, -7.857], [4.62, 6.215, -7.856], [7.687, 6.217, -7.86], [10.769, 6.225, -7.86], [4.612, 0.892, -7.869], [7.695, 2.67, -7.262], [1.538, 2.667, -7.267], [9.229, 5.326, -7.253], [4.613, 2.674, -7.263], [0.006, -0.002, -7.246], [6.152, 5.319, -7.248], [3.079, 5.325, -7.254], [7.691, 7.996, -7.244], [10.77, 8.004, -7.243], [0.004, -0.001, -5.351], [1.539, 2.665, -5.361], [3.078, 5.327, -5.353], [3.079, 0.0, -5.349], [4.615, 2.667, -5.357], [6.155, 5.325, -5.35], [6.154, 0.002, -5.348], [7.696, 2.667, -5.357], [9.231, 5.327, -5.354], [7.695, 0.89, -4.723], [9.233, 3.553, -4.724], [10.769, 6.216, -4.723], [1.54, 0.889, -4.724], [3.075, 3.552, -4.726], [4.617, 6.216, -4.724], [4.616, 0.891, -4.723], [6.156, 3.55, -4.726], [7.693, 6.216, -4.723], [7.692, 0.888, -2.831], [9.23, 3.553, -2.831], [10.768, 6.217, -2.831], [1.538, 0.888, -2.831], [3.077, 3.553, -2.831], [4.615, 6.217, -2.831], [4.615, 0.888, -2.831], [6.153, 3.553, -2.831], [7.692, 6.217, -2.831], [6.153, 1.776, -2.204], [7.692, 4.441, -2.204], [9.23, 7.105, -2.204], [9.23, 1.776, -2.204], [10.768, 4.441, -2.204], [12.307, 7.105, -2.204], [3.077, 1.776, -2.204], [4.615, 4.441, -2.204], [6.153, 7.105, -2.204], [6.153, 1.776, -0.317], [7.692, 4.441, -0.317], [9.23, 7.105, -0.317], [9.23, 1.776, -0.317], [10.768, 4.441, -0.317], [12.307, 7.105, -0.317], [3.077, 1.776, -0.317], [4.615, 4.441, -0.317], [6.153, 7.105, -0.317], [0.0, 0.0, 0.307], [1.538, 2.664, 0.307], [3.077, 5.329, 0.307], [3.077, 0.0, 0.307], [4.615, 2.664, 0.307], [6.153, 5.329, 0.307], [6.153, 0.0, 0.307], [7.692, 2.664, 0.307], [9.23, 5.329, 0.307], [0.0, 0.0, 2.2], [1.538, 2.664, 2.2], [3.077, 5.329, 2.2], [3.077, 0.0, 2.2], [4.615, 2.664, 2.2], [6.153, 5.329, 2.2], [6.153, 0.0, 2.2], [7.692, 2.664, 2.2], [9.23, 5.329, 2.2], [6.153, 1.776, 2.831], [7.692, 4.441, 2.831], [9.23, 7.105, 2.831], [9.23, 1.776, 2.831], [10.768, 4.441, 2.831], [12.307, 7.105, 2.831], [3.077, 1.776, 2.831], [4.615, 4.441, 2.831], [6.153, 7.105, 2.831], [6.152, 1.773, 4.72], [7.692, 4.439, 4.72], [9.23, 7.103, 4.724], [9.225, 1.775, 4.722], [10.766, 4.438, 4.727], [12.304, 7.104, 4.724], [3.079, 1.776, 4.722], [4.612, 4.438, 4.721], [6.152, 7.1, 4.72], [7.686, 0.887, 5.349], [9.225, 3.549, 5.348], [10.768, 6.214, 5.354], [1.538, 0.886, 5.334], [3.078, 3.55, 5.347], [4.612, 6.212, 5.338], [4.618, 0.886, 5.348], [6.153, 3.548, 5.345], [7.692, 6.213, 5.339], [1.536, 0.887, 7.223], [7.695, 6.212, 7.234], [4.607, 6.212, 7.233], [6.15, 3.545, 7.242], [3.08, 3.55, 7.246], [9.222, 3.55, 7.247], [4.622, 0.887, 7.249], [7.679, 0.888, 7.249], [10.766, 6.212, 7.259], [9.228, 0.001, 7.828], [3.074, 0.0, 7.831], [10.767, 2.659, 7.84], [6.152, 5.324, 7.832], [12.302, 5.323, 7.87], [4.618, 2.662, 7.876], [7.683, 2.662, 7.875], [9.23, 5.323, 7.872], [10.765, 7.982, 7.894], [3.074, 0.006, 9.725], [9.226, 0.006, 9.72], [1.535, 2.657, 9.738], [6.15, 5.341, 9.723], [3.079, 5.32, 9.791], [9.224, 5.318, 9.792], [4.62, 2.663, 9.799], [7.681, 2.663, 9.8], [10.764, 7.982, 9.83], [1.535, 0.885, 10.319], [7.684, 6.224, 10.314], [4.617, 6.226, 10.309], [4.602, 0.884, 10.372], [7.697, 0.882, 10.368], [3.073, 3.536, 10.364], [9.228, 3.535, 10.364], [6.15, 3.579, 10.386], [10.766, 6.19, 10.419], [1.537, 0.874, 12.413], [4.25, 0.782, 12.368], [8.055, 0.773, 12.357], [6.142, 4.044, 12.353], [2.885, 3.312, 12.366], [7.499, 6.489, 12.316], [9.432, 3.318, 12.366], [4.821, 6.498, 12.305], [10.772, 5.973, 12.446], [7.513, 2.627, 14.105], [4.792, 2.652, 14.137], [6.149, 0.096, 13.973], [3.59, 5.183, 14.069], [8.721, 5.169, 14.084], [1.544, 0.709, 15.105], [6.132, 6.047, 15.035], [3.692, 1.622, 16.159], [10.789, 5.839, 15.834], [8.602, 1.756, 16.178], [10.723, 8.295, 16.541], [8.652, 4.412, 16.575], [5.465, 7.499, 17.348], [3.676, 4.315, 16.531], [6.148, 4.689, 17.295], [8.992, 8.805, 18.54], [10.791, 2.763, 17.29], [12.398, 8.838, 18.502], [6.139, 2.83, 19.018], [8.862, 6.242, 18.485], [1.681, 1.068, 19.323], [3.499, 6.226, 18.509], [6.387, 6.106, 19.486], [3.92, 2.295, 20.628], [10.819, 4.583, 19.059], [8.7, 2.071, 20.655], [10.783, 7.359, 20.223], [8.555, 4.778, 20.669], [6.203, 7.618, 21.479], [4.132, 5.011, 20.74]]}, "structure_relaxed_in_r2scan": {"lattice_angstrom": [[9.23, 0.0, 0.0], [4.615, 7.993, 0.0], [4.639, 0.457, 35.807]], "species": ["Ga", "Ga", "Ga", "Ga", "Ga", "Ga", "Ga", "Ga", "Ga", "Ga", "Ga", "Si", "Si", "Si", "Si", "Si", "Si", "Si", "Si", "Si", "C", "C", "C", "C", "C", "C", "C", "C", "C", "Si", "Si", "Si", "Si", "Si", "Si", "Si", "Si", "Si", "C", "C", "C", "C", "C", "C", "C", "C", "C", "Si", "Si", "Si", "Si", "Si", "Si", "Si", "Si", "Si", "C", "C", "C", "C", "C", "C", "C", "C", "C", "Si", "Si", "Si", "Si", "Si", "Si", "Si", "Si", "Si", "C", "C", "C", "C", "C", "C", "C", "C", "C", "Si", "Si", "Si", "Si", "Si", "Si", "Si", "Si", "Si", "C", "C", "C", "C", "C", "C", "C", "C", "C", "Si", "Si", "Si", "Si", "Si", "Si", "Si", "Si", "Si", "C", "C", "C", "C", "C", "C", "C", "C", "C", "Si", "Si", "Si", "Si", "Si", "Si", "Si", "Si", "Si", "C", "C", "C", "C", "C", "C", "C", "C", "C", "Si", "Si", "Si", "Si", "Si", "Si", "Si", "Si", "Si", "C", "C", "C", "C", "C", "C", "C", "C", "C", "Si", "Si", "Si", "Si", "Si", "Si", "Si", "Si", "Si", "C", "C", "C", "C", "C", "C", "C", "C", "C", "Ga", "Ga", "Ga", "Ga", "Ga", "Ga", "Ga", "Ga", "Ga", "Ga", "Ga", "Ga", "Ga", "Ga", "Ga", "Ga", "Ga", "Ga", "Ga", "Ga", "Ga", "Ga", "Ga", "Ga", "Ga", "Ga", "Ga", "Ga", "Ga", "Ga", "Ga", "Ga", "Ga", "Ga", "Ga", "Ga", "Ga", "Ga", "Ga"], "cartesian_positions_angstrom": [[6.065, 3.286, -14.421], [1.748, 2.905, -14.484], [9.337, 1.496, -12.903], [6.161, 7.116, -12.914], [12.688, 7.08, -12.821], [7.579, 4.7, -12.85], [10.379, 4.79, -12.867], [6.486, 1.404, -12.814], [2.862, 1.434, -12.776], [4.88, 4.788, -12.726], [8.864, 7.106, -12.801], [9.236, 1.769, -10.41], [7.683, 4.438, -10.4], [10.747, 4.467, -10.426], [4.62, 4.446, -10.376], [6.169, 1.746, -10.383], [3.074, 1.774, -10.395], [6.15, 7.097, -10.372], [12.323, 7.094, -10.382], [9.218, 7.123, -10.384], [9.227, 3.551, -9.792], [6.155, 3.536, -9.772], [3.061, 3.563, -9.805], [1.538, 0.884, -9.759], [7.71, 0.879, -9.752], [4.621, 6.213, -9.73], [7.688, 6.212, -9.757], [10.764, 6.231, -9.771], [4.612, 0.897, -9.752], [9.229, 3.552, -7.883], [6.155, 3.546, -7.872], [3.07, 3.557, -7.887], [1.536, 0.884, -7.865], [7.7, 0.884, -7.863], [4.618, 6.217, -7.851], [7.688, 6.214, -7.864], [10.767, 6.223, -7.874], [4.613, 0.891, -7.864], [7.694, 2.663, -7.252], [1.536, 2.666, -7.259], [9.23, 5.327, -7.256], [4.609, 2.669, -7.256], [0.003, -0.002, -7.236], [6.155, 5.321, -7.244], [3.072, 5.328, -7.253], [7.691, 7.991, -7.247], [10.769, 7.997, -7.248], [0.001, -0.0, -5.345], [1.538, 2.665, -5.355], [3.074, 5.328, -5.352], [3.076, -0.001, -5.35], [4.612, 2.667, -5.354], [6.154, 5.325, -5.348], [6.153, 0.001, -5.35], [7.692, 2.665, -5.352], [9.23, 5.328, -5.354], [7.692, 0.889, -4.722], [9.23, 3.553, -4.725], [10.767, 6.217, -4.725], [1.54, 0.89, -4.723], [3.075, 3.552, -4.725], [4.615, 6.215, -4.723], [4.615, 0.89, -4.725], [6.153, 3.55, -4.724], [7.692, 6.216, -4.724], [7.692, 0.888, -2.831], [9.23, 3.553, -2.831], [10.768, 6.217, -2.831], [1.538, 0.888, -2.831], [3.077, 3.553, -2.831], [4.615, 6.217, -2.831], [4.615, 0.888, -2.831], [6.153, 3.553, -2.831], [7.692, 6.217, -2.831], [6.153, 1.776, -2.204], [7.692, 4.441, -2.204], [9.23, 7.105, -2.204], [9.23, 1.776, -2.204], [10.768, 4.441, -2.204], [12.307, 7.105, -2.204], [3.077, 1.776, -2.204], [4.615, 4.441, -2.204], [6.153, 7.105, -2.204], [6.153, 1.776, -0.317], [7.692, 4.441, -0.317], [9.23, 7.105, -0.317], [9.23, 1.776, -0.317], [10.768, 4.441, -0.317], [12.307, 7.105, -0.317], [3.077, 1.776, -0.317], [4.615, 4.441, -0.317], [6.153, 7.105, -0.317], [0.0, 0.0, 0.307], [1.538, 2.664, 0.307], [3.077, 5.329, 0.307], [3.077, 0.0, 0.307], [4.615, 2.664, 0.307], [6.153, 5.329, 0.307], [6.153, 0.0, 0.307], [7.692, 2.664, 0.307], [9.23, 5.329, 0.307], [0.0, 0.0, 2.2], [1.538, 2.664, 2.2], [3.077, 5.329, 2.2], [3.077, 0.0, 2.2], [4.615, 2.664, 2.2], [6.153, 5.329, 2.2], [6.153, 0.0, 2.2], [7.692, 2.664, 2.2], [9.23, 5.329, 2.2], [6.153, 1.776, 2.831], [7.692, 4.441, 2.831], [9.23, 7.105, 2.831], [9.23, 1.776, 2.831], [10.768, 4.441, 2.831], [12.307, 7.105, 2.831], [3.077, 1.776, 2.831], [4.615, 4.441, 2.831], [6.153, 7.105, 2.831], [6.153, 1.774, 4.722], [7.691, 4.437, 4.722], [9.232, 7.103, 4.726], [9.226, 1.774, 4.724], [10.768, 4.438, 4.729], [12.304, 7.103, 4.725], [3.08, 1.774, 4.724], [4.616, 4.437, 4.723], [6.153, 7.1, 4.722], [7.686, 0.885, 5.351], [9.227, 3.55, 5.349], [10.769, 6.214, 5.355], [1.538, 0.885, 5.333], [3.08, 3.55, 5.351], [4.611, 6.211, 5.343], [4.62, 0.885, 5.351], [6.154, 3.547, 5.345], [7.694, 6.212, 5.342], [1.538, 0.884, 7.218], [7.697, 6.209, 7.232], [4.608, 6.207, 7.235], [6.154, 3.54, 7.239], [3.082, 3.547, 7.248], [9.225, 3.546, 7.244], [4.624, 0.882, 7.249], [7.681, 0.881, 7.249], [10.768, 6.209, 7.256], [9.23, -0.005, 7.83], [3.075, -0.003, 7.83], [10.768, 2.656, 7.84], [6.153, 5.32, 7.833], [12.302, 5.32, 7.882], [4.621, 2.658, 7.877], [7.686, 2.656, 7.876], [9.232, 5.32, 7.873], [10.767, 7.977, 7.9], [3.078, -0.003, 9.715], [9.227, -0.005, 9.715], [1.537, 2.65, 9.73], [6.155, 5.334, 9.72], [3.082, 5.31, 9.803], [9.221, 5.312, 9.787], [4.619, 2.653, 9.795], [7.69, 2.652, 9.792], [10.765, 7.975, 9.833], [1.535, 0.878, 10.318], [7.688, 6.221, 10.318], [4.622, 6.219, 10.321], [4.603, 0.876, 10.376], [7.702, 0.873, 10.376], [3.074, 3.524, 10.37], [9.23, 3.53, 10.364], [6.158, 3.569, 10.384], [10.764, 6.182, 10.438], [1.536, 0.851, 12.383], [4.23, 0.789, 12.346], [8.058, 0.731, 12.336], [6.221, 4.018, 12.341], [2.889, 3.296, 12.355], [7.494, 6.491, 12.307], [9.469, 3.364, 12.35], [4.862, 6.486, 12.3], [10.692, 5.928, 12.454], [7.586, 2.58, 14.095], [4.801, 2.651, 14.102], [6.139, 0.128, 13.953], [3.603, 5.17, 13.942], [8.578, 5.135, 14.072], [1.538, 0.806, 14.99], [6.079, 6.102, 15.045], [3.683, 1.465, 16.138], [11.011, 5.82, 15.635], [8.594, 1.999, 16.313], [10.996, 8.293, 16.483], [8.917, 4.633, 16.599], [5.118, 7.753, 17.16], [4.024, 4.168, 16.293], [6.395, 4.716, 17.27], [9.279, 8.699, 18.397], [10.94, 2.979, 17.198], [12.436, 8.93, 18.715], [6.112, 2.866, 18.928], [8.57, 6.251, 18.684], [1.702, 1.169, 19.179], [3.295, 6.154, 18.137], [5.962, 6.401, 19.173], [3.827, 2.275, 20.405], [10.65, 4.7, 19.138], [9.086, 1.665, 21.056], [10.823, 7.327, 20.237], [8.033, 5.381, 21.067], [6.178, 7.526, 21.39], [4.084, 4.894, 20.545]]}}, {"contact_face": "(100)", "contact_strains_percent": [5.2, 2.0], "area_angstrom2": 73.8, "formula": "C81Ga57Si81", "electron_barrier_eV": 1.84, "hole_barrier_eV": 1.07, "interface_energy_J_per_m2": 1.51, "rough_electron_barrier_at_the_opposite_face_eV": 0.96, "k_mesh": [4, 4, 1], "largest_force_eV_per_angstrom": 0.083, "relaxation_settled": true, "thickest_mixed_layer_angstrom": 0.0, "contact_atoms": 57, "contact_atoms_over_3.6_angstrom_from_the_semiconductors": 39, "structure_from_the_learned_potential": {"lattice_angstrom": [[9.23, 0.0, 0.0], [4.615, 7.993, 0.0], [1.128, 0.328, 37.62]], "species": ["Ga", "Ga", "Ga", "Ga", "Ga", "Ga", "Ga", "Ga", "Ga", "Ga", "Ga", "Ga", "Ga", "Ga", "Ga", "Ga", "Ga", "Si", "Si", "Si", "Si", "Si", "Si", "Si", "Si", "Si", "C", "C", "C", "C", "C", "C", "C", "C", "C", "Si", "Si", "Si", "Si", "Si", "Si", "Si", "Si", "Si", "C", "C", "C", "C", "C", "C", "C", "C", "C", "Si", "Si", "Si", "Si", "Si", "Si", "Si", "Si", "Si", "C", "C", "C", "C", "C", "C", "C", "C", "C", "Si", "Si", "Si", "Si", "Si", "Si", "Si", "Si", "Si", "C", "C", "C", "C", "C", "C", "C", "C", "C", "Si", "Si", "Si", "Si", "Si", "Si", "Si", "Si", "Si", "C", "C", "C", "C", "C", "C", "C", "C", "C", "Si", "Si", "Si", "Si", "Si", "Si", "Si", "Si", "Si", "C", "C", "C", "C", "C", "C", "C", "C", "C", "Si", "Si", "Si", "Si", "Si", "Si", "Si", "Si", "Si", "C", "C", "C", "C", "C", "C", "C", "C", "C", "Si", "Si", "Si", "Si", "Si", "Si", "Si", "Si", "Si", "C", "C", "C", "C", "C", "C", "C", "C", "C", "Si", "Si", "Si", "Si", "Si", "Si", "Si", "Si", "Si", "C", "C", "C", "C", "C", "C", "C", "C", "C", "Ga", "Ga", "Ga", "Ga", "Ga", "Ga", "Ga", "Ga", "Ga", "Ga", "Ga", "Ga", "Ga", "Ga", "Ga", "Ga", "Ga", "Ga", "Ga", "Ga", "Ga", "Ga", "Ga", "Ga", "Ga", "Ga", "Ga", "Ga", "Ga", "Ga", "Ga", "Ga", "Ga", "Ga", "Ga", "Ga", "Ga", "Ga", "Ga", "Ga"], "cartesian_positions_angstrom": [[7.602, 4.734, -15.402], [5.328, 0.476, -14.8], [4.401, 6.091, -14.808], [11.103, 5.703, -14.767], [1.602, 2.783, -14.757], [8.099, 1.016, -14.751], [7.544, 7.273, -14.64], [4.403, 2.874, -14.534], [2.834, 1.487, -12.89], [6.411, 2.001, -12.857], [7.742, 4.455, -12.862], [12.238, 7.259, -12.852], [9.344, 6.844, -12.823], [9.21, 2.087, -12.791], [5.125, 4.532, -12.81], [5.849, 7.204, -12.818], [10.367, 4.43, -12.754], [3.073, 1.758, -10.416], [6.163, 1.782, -10.397], [4.623, 4.444, -10.404], [9.238, 7.104, -10.395], [12.298, 7.107, -10.379], [7.689, 4.446, -10.374], [6.126, 7.11, -10.38], [9.236, 1.789, -10.356], [10.765, 4.44, -10.372], [4.622, 0.89, -9.791], [3.082, 3.543, -9.801], [7.695, 0.891, -9.764], [7.684, 6.229, -9.778], [6.156, 3.555, -9.761], [1.536, 0.89, -9.758], [4.6, 6.214, -9.762], [10.771, 6.218, -9.757], [9.225, 3.562, -9.741], [4.618, 0.89, -7.88], [3.079, 3.549, -7.884], [7.693, 0.891, -7.862], [6.155, 3.554, -7.866], [7.69, 6.221, -7.872], [1.54, 0.89, -7.863], [4.611, 6.217, -7.866], [10.769, 6.219, -7.863], [9.228, 3.557, -7.853], [4.615, 2.664, -7.26], [3.081, 0.003, -7.258], [10.768, 7.996, -7.255], [1.542, 2.667, -7.254], [6.153, 5.332, -7.256], [4.615, 7.994, -7.251], [3.076, 5.323, -7.257], [7.691, 2.665, -7.246], [9.228, 5.335, -7.25], [0.001, 0.0, -5.348], [1.542, 2.666, -5.35], [3.077, 5.327, -5.352], [3.08, 0.002, -5.352], [4.615, 2.665, -5.354], [6.155, 5.33, -5.351], [6.154, 0.002, -5.351], [7.692, 2.665, -5.346], [9.23, 5.331, -5.348], [7.692, 0.888, -4.722], [9.231, 3.553, -4.723], [10.769, 6.218, -4.724], [1.54, 0.888, -4.724], [3.079, 3.552, -4.723], [4.615, 6.216, -4.724], [4.616, 0.889, -4.724], [6.152, 3.553, -4.724], [7.692, 6.219, -4.723], [7.692, 0.888, -2.831], [9.23, 3.553, -2.831], [10.768, 6.217, -2.831], [1.538, 0.888, -2.831], [3.077, 3.553, -2.831], [4.615, 6.217, -2.831], [4.615, 0.888, -2.831], [6.153, 3.553, -2.831], [7.692, 6.217, -2.831], [6.153, 1.776, -2.204], [7.692, 4.441, -2.204], [9.23, 7.105, -2.204], [9.23, 1.776, -2.204], [10.768, 4.441, -2.204], [12.307, 7.105, -2.204], [3.077, 1.776, -2.204], [4.615, 4.441, -2.204], [6.153, 7.105, -2.204], [6.153, 1.776, -0.317], [7.692, 4.441, -0.317], [9.23, 7.105, -0.317], [9.23, 1.776, -0.317], [10.768, 4.441, -0.317], [12.307, 7.105, -0.317], [3.077, 1.776, -0.317], [4.615, 4.441, -0.317], [6.153, 7.105, -0.317], [0.0, 0.0, 0.307], [1.538, 2.664, 0.307], [3.077, 5.329, 0.307], [3.077, 0.0, 0.307], [4.615, 2.664, 0.307], [6.153, 5.329, 0.307], [6.153, 0.0, 0.307], [7.692, 2.664, 0.307], [9.23, 5.329, 0.307], [0.0, 0.0, 2.2], [1.538, 2.664, 2.2], [3.077, 5.329, 2.2], [3.077, 0.0, 2.2], [4.615, 2.664, 2.2], [6.153, 5.329, 2.2], [6.153, 0.0, 2.2], [7.692, 2.664, 2.2], [9.23, 5.329, 2.2], [6.153, 1.776, 2.831], [7.692, 4.441, 2.831], [9.23, 7.105, 2.831], [9.23, 1.776, 2.831], [10.768, 4.441, 2.831], [12.307, 7.105, 2.831], [3.077, 1.776, 2.831], [4.615, 4.441, 2.831], [6.153, 7.105, 2.831], [6.154, 1.774, 4.722], [7.692, 4.437, 4.723], [9.23, 7.104, 4.722], [9.228, 1.775, 4.723], [10.768, 4.438, 4.727], [12.306, 7.105, 4.722], [3.078, 1.774, 4.724], [4.614, 4.437, 4.724], [6.152, 7.104, 4.722], [7.69, 0.887, 5.35], [9.23, 3.548, 5.353], [10.769, 6.217, 5.347], [1.538, 0.889, 5.344], [3.076, 3.548, 5.356], [4.612, 6.215, 5.342], [4.618, 0.887, 5.349], [6.153, 3.547, 5.348], [7.692, 6.215, 5.339], [7.691, 6.212, 7.229], [1.54, 0.892, 7.237], [4.61, 6.211, 7.234], [6.154, 3.544, 7.243], [7.688, 0.888, 7.247], [9.231, 3.545, 7.252], [4.622, 0.887, 7.246], [10.768, 6.219, 7.242], [3.075, 3.545, 7.256], [3.077, -0.001, 7.836], [6.15, 5.322, 7.836], [9.232, 5.326, 7.848], [0.002, -0.002, 7.845], [7.691, 2.66, 7.879], [4.618, 2.661, 7.879], [12.3, 5.323, 7.863], [10.767, 2.66, 7.893], [6.158, -0.003, 7.882], [3.078, -0.009, 9.726], [9.224, 5.327, 9.744], [6.155, 5.323, 9.729], [0.005, -0.003, 9.734], [7.694, 2.66, 9.796], [4.624, 2.652, 9.795], [12.293, 5.324, 9.768], [10.764, 2.66, 9.823], [6.162, -0.0, 9.806], [7.682, 6.212, 10.3], [4.612, 6.205, 10.305], [1.545, 0.869, 10.363], [9.221, 3.561, 10.387], [4.608, 0.871, 10.367], [6.156, 3.562, 10.376], [7.713, 0.884, 10.389], [10.76, 6.212, 10.383], [3.086, 3.55, 10.386], [7.752, 6.244, 12.335], [9.033, 3.836, 12.39], [4.575, 6.31, 12.304], [4.286, 0.636, 12.351], [6.268, 3.864, 12.38], [8.118, 0.731, 12.374], [3.28, 3.638, 12.368], [1.585, 0.611, 12.396], [10.504, 6.173, 12.4], [6.22, 0.157, 14.077], [10.744, 3.319, 14.152], [4.825, 2.501, 14.082], [7.622, 2.491, 14.229], [12.344, 5.643, 14.364], [6.02, 5.803, 14.346], [1.764, 0.882, 14.917], [9.19, 0.062, 16.544], [6.821, 4.036, 16.328], [11.197, 4.55, 16.486], [4.308, 0.652, 16.074], [9.237, 2.775, 16.402], [7.126, 6.791, 16.433], [11.404, 7.271, 16.398], [4.363, 3.434, 16.418], [10.305, 6.028, 18.528], [3.398, 1.98, 18.408], [7.573, 2.61, 18.649], [5.391, 6.537, 18.476], [5.82, 0.773, 18.395], [3.542, 4.793, 18.743], [7.864, 5.307, 18.516], [0.938, 1.461, 18.628], [6.801, 3.95, 20.8], [9.299, -0.028, 20.617], [4.265, 0.6, 20.603], [11.029, 4.736, 20.851], [7.07, 6.7, 20.68], [9.268, 2.8, 20.746], [4.239, 3.212, 20.695], [11.445, 7.448, 20.648]]}, "structure_relaxed_in_r2scan": {"lattice_angstrom": [[9.23, 0.0, 0.0], [4.615, 7.993, 0.0], [1.517, 0.79, 37.503]], "species": ["Ga", "Ga", "Ga", "Ga", "Ga", "Ga", "Ga", "Ga", "Ga", "Ga", "Ga", "Ga", "Ga", "Ga", "Ga", "Ga", "Ga", "Si", "Si", "Si", "Si", "Si", "Si", "Si", "Si", "Si", "C", "C", "C", "C", "C", "C", "C", "C", "C", "Si", "Si", "Si", "Si", "Si", "Si", "Si", "Si", "Si", "C", "C", "C", "C", "C", "C", "C", "C", "C", "Si", "Si", "Si", "Si", "Si", "Si", "Si", "Si", "Si", "C", "C", "C", "C", "C", "C", "C", "C", "C", "Si", "Si", "Si", "Si", "Si", "Si", "Si", "Si", "Si", "C", "C", "C", "C", "C", "C", "C", "C", "C", "Si", "Si", "Si", "Si", "Si", "Si", "Si", "Si", "Si", "C", "C", "C", "C", "C", "C", "C", "C", "C", "Si", "Si", "Si", "Si", "Si", "Si", "Si", "Si", "Si", "C", "C", "C", "C", "C", "C", "C", "C", "C", "Si", "Si", "Si", "Si", "Si", "Si", "Si", "Si", "Si", "C", "C", "C", "C", "C", "C", "C", "C", "C", "Si", "Si", "Si", "Si", "Si", "Si", "Si", "Si", "Si", "C", "C", "C", "C", "C", "C", "C", "C", "C", "Si", "Si", "Si", "Si", "Si", "Si", "Si", "Si", "Si", "C", "C", "C", "C", "C", "C", "C", "C", "C", "Ga", "Ga", "Ga", "Ga", "Ga", "Ga", "Ga", "Ga", "Ga", "Ga", "Ga", "Ga", "Ga", "Ga", "Ga", "Ga", "Ga", "Ga", "Ga", "Ga", "Ga", "Ga", "Ga", "Ga", "Ga", "Ga", "Ga", "Ga", "Ga", "Ga", "Ga", "Ga", "Ga", "Ga", "Ga", "Ga", "Ga", "Ga", "Ga", "Ga"], "cartesian_positions_angstrom": [[7.612, 4.564, -15.421], [5.654, 0.214, -14.582], [4.586, 6.33, -14.667], [11.7, 4.859, -15.007], [1.28, 2.16, -15.128], [8.22, 0.81, -14.667], [7.634, 8.209, -14.552], [4.623, 2.65, -14.627], [2.774, 2.177, -12.807], [6.517, 2.06, -12.832], [7.817, 4.462, -12.864], [11.897, 6.924, -12.866], [9.111, 6.826, -12.787], [9.198, 2.122, -12.762], [4.953, 4.424, -12.837], [6.329, 6.885, -12.848], [10.48, 4.454, -12.832], [3.066, 1.802, -10.397], [6.166, 1.785, -10.411], [4.617, 4.446, -10.394], [9.208, 7.108, -10.388], [12.284, 7.104, -10.4], [7.695, 4.451, -10.377], [6.149, 7.106, -10.401], [9.23, 1.785, -10.373], [10.757, 4.456, -10.377], [4.61, 0.906, -9.8], [3.073, 3.572, -9.764], [7.691, 0.886, -9.769], [7.677, 6.222, -9.744], [6.155, 3.559, -9.762], [1.54, 0.891, -9.772], [4.603, 6.224, -9.783], [10.753, 6.228, -9.749], [9.229, 3.558, -9.739], [4.612, 0.898, -7.886], [3.075, 3.564, -7.868], [7.69, 0.889, -7.872], [6.152, 3.558, -7.87], [7.686, 6.22, -7.862], [1.539, 0.891, -7.872], [4.608, 6.222, -7.876], [10.76, 6.224, -7.863], [9.228, 3.558, -7.857], [4.612, 2.669, -7.254], [3.078, 0.006, -7.252], [10.762, 8.002, -7.252], [1.539, 2.668, -7.25], [6.146, 5.334, -7.248], [4.614, 7.996, -7.253], [3.072, 5.338, -7.247], [7.688, 2.665, -7.248], [9.225, 5.334, -7.239], [-0.001, 0.002, -5.352], [1.538, 2.667, -5.351], [3.075, 5.333, -5.35], [3.076, 0.004, -5.352], [4.613, 2.667, -5.353], [6.149, 5.332, -5.351], [6.15, 0.005, -5.352], [7.689, 2.666, -5.351], [9.227, 5.332, -5.346], [7.691, 0.89, -4.724], [9.229, 3.554, -4.723], [10.766, 6.221, -4.723], [1.537, 0.891, -4.724], [3.076, 3.556, -4.724], [4.613, 6.22, -4.722], [4.613, 0.892, -4.723], [6.152, 3.555, -4.724], [7.688, 6.221, -4.723], [7.692, 0.888, -2.831], [9.23, 3.553, -2.831], [10.768, 6.217, -2.831], [1.538, 0.888, -2.831], [3.077, 3.553, -2.831], [4.615, 6.217, -2.831], [4.615, 0.888, -2.831], [6.153, 3.553, -2.831], [7.692, 6.217, -2.831], [6.153, 1.776, -2.204], [7.692, 4.441, -2.204], [9.23, 7.105, -2.204], [9.23, 1.776, -2.204], [10.768, 4.441, -2.204], [12.307, 7.105, -2.204], [3.077, 1.776, -2.204], [4.615, 4.441, -2.204], [6.153, 7.105, -2.204], [6.153, 1.776, -0.317], [7.692, 4.441, -0.317], [9.23, 7.105, -0.317], [9.23, 1.776, -0.317], [10.768, 4.441, -0.317], [12.307, 7.105, -0.317], [3.077, 1.776, -0.317], [4.615, 4.441, -0.317], [6.153, 7.105, -0.317], [0.0, 0.0, 0.307], [1.538, 2.664, 0.307], [3.077, 5.329, 0.307], [3.077, 0.0, 0.307], [4.615, 2.664, 0.307], [6.153, 5.329, 0.307], [6.153, 0.0, 0.307], [7.692, 2.664, 0.307], [9.23, 5.329, 0.307], [0.0, 0.0, 2.2], [1.538, 2.664, 2.2], [3.077, 5.329, 2.2], [3.077, 0.0, 2.2], [4.615, 2.664, 2.2], [6.153, 5.329, 2.2], [6.153, 0.0, 2.2], [7.692, 2.664, 2.2], [9.23, 5.329, 2.2], [6.153, 1.776, 2.831], [7.692, 4.441, 2.831], [9.23, 7.105, 2.831], [9.23, 1.776, 2.831], [10.768, 4.441, 2.831], [12.307, 7.105, 2.831], [3.077, 1.776, 2.831], [4.615, 4.441, 2.831], [6.153, 7.105, 2.831], [6.14, 1.769, 4.72], [7.676, 4.432, 4.722], [9.216, 7.1, 4.723], [9.214, 1.771, 4.722], [10.755, 4.435, 4.727], [12.29, 7.1, 4.722], [3.064, 1.771, 4.726], [4.599, 4.434, 4.724], [6.137, 7.1, 4.722], [7.673, 0.881, 5.348], [9.213, 3.544, 5.348], [10.752, 6.212, 5.35], [1.52, 0.885, 5.342], [3.06, 3.545, 5.357], [4.593, 6.209, 5.344], [4.603, 0.882, 5.348], [6.135, 3.541, 5.343], [7.674, 6.209, 5.338], [7.662, 6.205, 7.225], [1.512, 0.884, 7.232], [4.576, 6.2, 7.235], [6.121, 3.533, 7.235], [7.658, 0.876, 7.242], [9.204, 3.539, 7.243], [4.594, 0.875, 7.244], [10.741, 6.208, 7.247], [3.046, 3.541, 7.258], [3.047, -0.01, 7.832], [6.116, 5.31, 7.828], [9.2, 5.318, 7.845], [-0.029, -0.013, 7.838], [7.659, 2.651, 7.862], [4.584, 2.647, 7.877], [12.267, 5.315, 7.886], [10.736, 2.654, 7.881], [6.126, -0.015, 7.89], [3.032, -0.022, 9.719], [9.174, 5.32, 9.736], [6.107, 5.309, 9.714], [-0.034, -0.014, 9.724], [7.647, 2.646, 9.767], [4.58, 2.636, 9.789], [12.248, 5.315, 9.807], [10.72, 2.646, 9.799], [6.116, -0.02, 9.817], [7.624, 6.199, 10.289], [4.573, 6.198, 10.326], [1.505, 0.862, 10.341], [9.173, 3.547, 10.36], [4.56, 0.857, 10.38], [6.109, 3.543, 10.366], [7.67, 0.872, 10.385], [10.701, 6.193, 10.42], [3.041, 3.529, 10.392], [7.616, 6.226, 12.315], [8.893, 3.768, 12.321], [4.748, 6.361, 12.3], [4.292, 0.582, 12.363], [6.198, 3.809, 12.358], [8.116, 0.866, 12.354], [3.163, 3.476, 12.363], [1.48, 0.651, 12.346], [10.294, 6.192, 12.424], [6.287, 0.249, 14.086], [10.624, 3.874, 14.071], [4.758, 2.494, 14.091], [7.639, 2.58, 14.244], [12.314, 5.895, 14.137], [5.911, 5.542, 14.469], [2.202, 1.368, 14.605], [9.686, 0.284, 16.314], [7.229, 4.011, 16.325], [11.696, 4.728, 16.354], [4.568, 0.672, 16.138], [9.735, 2.948, 16.338], [7.4, 6.845, 16.061], [11.902, 7.498, 16.372], [4.74, 3.5, 16.464], [10.703, 6.005, 18.29], [3.833, 1.975, 18.438], [7.802, 2.762, 18.549], [5.845, 6.853, 18.338], [6.316, 0.725, 18.464], [4.056, 5.036, 18.582], [8.228, 5.556, 18.256], [1.328, 1.731, 18.514], [7.215, 4.109, 20.629], [9.668, 0.062, 20.468], [4.548, 0.514, 20.495], [11.365, 5.155, 20.657], [7.382, 6.708, 20.543], [9.707, 2.978, 20.622], [4.651, 3.454, 20.526], [11.791, 7.774, 20.754]]}}], "notes_on_the_results": {"notes": ["in cell 2 the thin contact has sheared, changed its structure or lost its order, as most atoms in its middle have left its crystal's sites, and the interface energy includes what that gained"]}, "run_times": ["structure search with the learned potential PET-MAD, 3 runs (212 to 219 atoms): 630 to 1,337 s each on 16 vCPUs (AMD EPYC, Intel Xeon).", "r²SCAN relaxation in our DFT code, 3 runs (212 to 219 atoms): 441 to 1,145 s each on 16 vCPUs (AMD EPYC, Intel Xeon).", "r²SCAN single point in our DFT code (214 atoms): 857 s on 16 vCPUs (AMD EPYC).", "r²SCAN single point in our DFT code, 2 runs (212 to 219 atoms): 217 to 368 s each on 16 vCPUs (AMD EPYC)."]}